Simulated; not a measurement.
{"fragment": "CH2C(C)CH", "formula": "C4H3", "face": "tetragonal MoSi₂(112)", "about": "Part of a network of reactions for the thermal atomic layer deposition of MoSi2 on itself. The slab was cut from the crystal at rev-vdW-DF2's lattice (a = 3.215, c = 7.867 Å), and is 8.3 Å thick, with its lowest 57% of atoms held and Si outermost. In rev-vdW-DF2 it had the lowest surface energy of 19 endings of 9 low-index faces that aren't polar, each in its smallest cell, at chemical potentials midway between those of the film's equilibria with its two neighbouring solids. In rev-vdW-DF2's tests of this slab with Cl, CO and an adatom, a finer k-mesh than the energies' moved an energy of adsorption by up to 0.02 eV (1.8%), a wider cell (where the site was the same) by 0.03 eV (2.3%), and more held layers by 0.09 eV (7.4%), where the percentages are of those energies' mean size. Its outer atoms shift off their symmetric places, in patterns that lie within 0.02 eV a cell of one another. The film is taken to be this form of the crystal, though it may grow in another, or be amorphous.", "method": "Plane-wave PAW DFT. rev-vdW-DF2 made the structures and vibrations, from starts that learned potentials proposed, and r²SCAN+rVV10, optB88-vdW and RPBE are single points on those structures. optB88-vdW is close kin to rev-vdW-DF2, so their agreement shows little, and RPBE has no dispersion, so it binds large fragments too weakly. A star marks what is adsorbed. Each fragment is alone in its cell on a clean face, where a film that grows is crowded and rough. Energies are electronic, with no zero-point energy unless they say so. The slab is Mo24Si60, with its lowest 48 atoms held, in a cell of 1.24 nm² by 25 Å, with a dipole correction. Its k-mesh is 2×2 shifted for structures and 3×3 for energies, which are extrapolated from a Gaussian smearing of 0.2 eV. Each energy had a search for lower electronic states. rev-vdW-DF2's also tested for a magnet, and the other methods have spin only where it found one. Free molecules and solids were relaxed in rev-vdW-DF2 too, in cells and meshes of their own, and each method has one cutoff for them and the slab. Atoms count as bonded within 1.22 times the sum of their covalent radii plus 0.1 Å, and hollows of different stacking aren't told apart. Wavenumbers are with the slab held still, so by the reduced mass the stretch of a bond to one of its atoms is too low, by up to about half where that atom is much the lighter.", "search": "The learned potential PET-MAD relaxed 112 starts, which were made by docking it at random sites. It then tried 64 changes to the lowest. Another learned potential relaxed 144 more starts. DFT relaxed 4 of the proposed structures.", "known_errors": ["Against 9 binding energies of H, O and small molecules on Ru, Rh and Ir, derived from measurements, the mean absolute error was 0.33 eV (29% of the mean size) in rev-vdW-DF2, 0.49 (43%) in r²SCAN+rVV10, 0.33 (29%) in optB88-vdW and 0.29 (25%) in RPBE. In rev-vdW-DF2, all of them were too strong. RPBE's error is mostly that of NH₃ and two alkanes, which it binds too weakly or not at all. In rev-vdW-DF2, 7 differences between them of over 0.2 eV (0.61 on average) were 25% off, and 100% had the right sign. So rev-vdW-DF2 missed our pass mark (0.2 eV and 25%, with differences under 50% off and 85% right in sign). Trends between faces are barely tested. No measured case had a halogen, a precursor or a large ligand, or was on Mo or a compound.", "A random 75 early fragments were searched again, about three times as hard and from another seed. In rev-vdW-DF2 that found a state over 0.1 eV lower (3% of a mean formation energy) in 6 of them, by at most 0.8 eV. The larger ones among them had had about 50 to 65 starts on PET-MAD, where later ones have 112."], "first_starts_that_became_something_else_on_PET-MAD": {"cyclo[C(CH2)CCH]*": 13, "cyclo[C(CH)CCH2]*": 6, "cyclo[C(C)CH2CH]*": 5, "CH2CHCC*": 1}, "formation_energy_eV": {"reaction": "4 CH4(g) → CH2C(C)CH* + 6.5 H2(g)", "rev-vdW-DF2": 4.13, "r²SCAN+rVV10": 4.62, "optB88-vdW": 4.13, "RPBE": 5.5, "range": "1.37 eV, 30% of their mean size (0.49 eV without RPBE)", "signs": "agree"}, "in_rev-vdW-DF2": {"bonded": "C to 1 Mo and 2 Si; C to 1 Mo; C to 1 Mo and 1 Si; C to 1 Si", "bonds_to_the_slab_Å": {"C1–Si(s)": [1.88, 1.89], "C1–Mo(s)": [2.29], "C2–Mo(s)": [2.32], "C3–Si(s)": [1.87], "C3–Mo(s)": [2.4], "C5–Si(s)": [1.91]}, "own_bonds_Å": {"C1–C2": 1.45, "C2–C3": 1.43, "C3–H4": 1.1, "C2–C5": 1.52, "C5–H6": 1.1, "C5–H7": 1.1}, "bader_charge_e": -2.99, "bader_charges_e": {"C1": -1.53, "C2": -0.09, "C3": -0.85, "H4": 0.03, "C5": -0.63, "H6": 0.04, "H7": 0.04}, "work_function_eV": {"clean": 4.58, "with_it": 4.39}, "d_band_centre_of_the_bonded_atoms_when_clean_eV": -0.28, "largest_move_of_a_slab_atom_Å": 0.79, "poses_and_their_eV_above_it_on_the_structures_mesh": [["C to 1 Mo and 2 Si; C to 1 Mo; C to 1 Mo and 1 Si; C to 1 Si", 0.0], ["C to 1 Mo and 2 Si; C to 1 Mo and 1 Si (×2); C to 1 Si", 0.49], ["C to 2 Si; C to 1 Mo and 1 Si; C to 1 Si", 0.71], ["C to 2 Mo and 2 Si; C to 2 Si; C to 1 Si", 0.8]], "structure_Å": "C1 0.00 0.00 0.68; C2 -0.26 -1.33 1.18; C3 0.69 -2.37 0.89; H4 0.38 -3.37 1.21; C5 -1.58 -1.80 1.76; H6 -1.46 -2.49 2.60; H7 -2.23 -0.96 2.06; Mo(s) -0.13 -1.39 -1.14; Si(s) -1.06 1.20 -0.30; Si(s) 1.78 0.19 0.07; Si(s) 2.22 -2.17 -0.17; Si(s) -2.17 -2.52 0.09"}, "notes_on_the_results": {"doubts": ["It moves an atom of the slab by 0.79 Å, so it doesn't simply lie on the face as that was cut."]}, "run_times": ["a search for a fragment's poses with the learned potential PET-MAD (91 atoms): 526 s on 16 vCPUs (AMD EPYC).", "relaxations with a learned potential, and not DFT (91 atoms): 10 s on one shared H100.", "rev-vdW-DF2 relaxation of a slab, 5 runs (84 to 91 atoms): 23 to 96 s each on 16 vCPUs (AMD EPYC).", "rev-vdW-DF2 single point on a slab, with a search for lower electronic states, 3 runs (84 to 91 atoms): 16 to 199 s each on 16 vCPUs (AMD EPYC).", "r²SCAN+rVV10 single point on a slab, with a search for lower electronic states, 2 runs (84 to 91 atoms): 92 to 103 s each on 16 vCPUs (AMD EPYC).", "optB88-vdW single point on a slab, with a search for lower electronic states, 2 runs (84 to 91 atoms): 29 to 32 s each on 16 vCPUs (AMD EPYC).", "RPBE single point on a slab, with a search for lower electronic states, 2 runs (84 to 91 atoms): 40 to 41 s each on 16 vCPUs (AMD EPYC).", "rev-vdW-DF2 force constants of an adsorbate by finite differences in the DFT code, 2 runs (91 atoms): 392 to 699 s each on 16 vCPUs (Intel Xeon)."]}